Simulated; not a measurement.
{"formula": "Li4GaSbO6", "space_group": "C2", "property": "spin–orbit splittings at the band edges", "method": {"name": "r²SCAN with spin–orbit coupling", "program": "dft", "known_error": "In our tests on 11 semiconductors with no atom heavier than tellurium, r²SCAN's split-off energies were typically 5% under the measured ones (in Carrier and Wei, arXiv:cond-mat/0403409), while its gaps are usually too narrow, and its spin splittings have had only one test against measurement (Sakano et al., arXiv:1205.3005)."}, "notes": ["The bands, and so the gap, were made self-consistent with spin–orbit coupling, with no atom moved.", "Coordinates of k are in the reciprocal axes of the conventional cell.", "The remaining notes are on the crystal's structure and ground state.", "The gap in r²SCAN is typically 20 to 30% too narrow, by our tests."], "values": {"r²SCAN_gap_without_the_coupling_eV": 4.54, "r²SCAN_gap_with_the_coupling_eV": 4.54, "valence_top_at": "near k = (0.04, 1, −0.04)", "conduction_bottom_at": "Γ", "valence_spin_splitting_meV": 2, "valence_spin_splitting_coefficient_α_eV_Å": "under 0.05", "conduction_spin_splitting_meV": 0, "conduction_spin_splitting_coefficient_α_eV_Å": "under 0.05"}, "structure": {"cell": {"a": 5.128, "b": 8.858, "c": 5.135, "beta": 109.62}, "sites": [["Li", "2a", 0, 0, 0], ["Li", "2a", 0, 0.3191, 0], ["Li", "2a", 0, 0.6714, 0], ["Li", "2b", 0, 0.1612, 0.5], ["Ga", "2b", 0, 0.8294, 0.5], ["Sb", "2b", 0, 0.4948, 0.5], ["O", "4c", 0.222, 0.6611, 0.7324], ["O", "4c", 0.2447, 0.4848, 0.2722], ["O", "4c", 0.2466, 0.8392, 0.2697]], "relaxed_in": "r²SCAN", "starting_structure": "a calculated one from the Open Quantum Materials Database"}, "ground_state": {"method": "r²SCAN", "program": "dft", "energy_above_hull_meV_per_atom": 0, "magnetic_order": "none"}, "notes_on_the_results": {"notes": ["Without the coupling, neither edge is a threefold level that lies clear of the other bands, so no split-off energy is given.", "Spins at the valence edge: the band's two branches lie 1.8 meV apart. The edge lies 0.062 Å⁻¹ from the zone-boundary point k = (0, 1, 0), where time reversal makes them meet, and under 1 meV higher than the band there. Near that point they have no splitting that is linear in k, or one with a coefficient under 0.05 eV Å. The fit gives about 0.027, which is too small to be resolved here.", "Spins at the conduction edge: the band's two branches lie within 1 meV of each other. Near Γ they have no splitting that is linear in k, or one with a coefficient under 0.05 eV Å."]}, "run_times": {"this_property": ["r²SCAN+SOC single point with band energies (12 atoms, 84 k-points, with a search for the band edges over many further k-points): 14 s on 16 vCPUs (AMD EPYC)."]}}